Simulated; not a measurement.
{"formula": "Ba3Pb(BO3)3", "space_group": "R-3", "property": "electric field gradients and quadrupole couplings", "method": {"name": "r²SCAN", "program": "dft", "known_error": "In our tests on 74 crystals, 83 quadrupole couplings of various elements lay typically 10% from the measured ones, and within 25% four times in five, though small ones can be far off."}, "notes": ["The gradients are for atoms at rest. Vzz is the tensor's principal value of largest size. A coupling is the size of eQVzz/h, for the isotope's tabulated quadrupole moment Q (Stone, IAEA, INDC(NDS)-0833, 2021). A site's number counts its element's sites in the structure's order.", "Spin–orbit coupling is left out, which can move the gradients at and beside Pb. In our tests it moved some heavy elements' by next to nothing, and Bi's in Bi₂Se₃ by over half.", "We haven't compared a gradient at Pb1 and Pb2 with measurement, so the known error doesn't cover it.", "The remaining notes are on the crystal's structure and ground state.", "The gap in r²SCAN is typically 20 to 30% too narrow, by our tests."], "caution": "Some of these results are doubtful; see the notes after them.", "values": {"sites": {"Ba": {"Vzz_1e21_V_per_m2": 11.6, "asymmetry": 0.84, "isotope": "137Ba", "quadrupole_coupling_size_MHz": 66.1, "highest_NQR_line_MHz": 36.7}, "Pb1": {"Vzz_1e21_V_per_m2": -9.49, "asymmetry": 0.0}, "Pb2": {"Vzz_1e21_V_per_m2": 8.03, "asymmetry": 0.0}, "B": {"Vzz_1e21_V_per_m2": 2.59, "asymmetry": 0.36, "Vzz_axis": "at 89° to its shortest bond (to O)", "isotope": "11B", "quadrupole_coupling_size_MHz": 2.54, "highest_NQR_line_MHz": 1.3}, "O1": {"Vzz_1e21_V_per_m2": -5.54, "asymmetry": 0.56, "isotope": "17O", "quadrupole_coupling_size_MHz": 3.43, "highest_NQR_line_MHz": 0.975}, "O2": {"Vzz_1e21_V_per_m2": 8.12, "asymmetry": 0.67, "isotope": "17O", "quadrupole_coupling_size_MHz": 5.03, "highest_NQR_line_MHz": 1.4}, "O3": {"Vzz_1e21_V_per_m2": -6.92, "asymmetry": 0.43, "isotope": "17O", "quadrupole_coupling_size_MHz": 4.29, "highest_NQR_line_MHz": 1.24}}}, "structure": {"cell": {"a": 13.024, "c": 9.63}, "sites": [["Ba", "18f", 0.033, 0.4651, 0.3049], ["Pb", "3a", 0, 0, 0], ["Pb", "3b", 0, 0, 0.5], ["B", "18f", 0.057, 0.1918, 0.2461], ["O", "18f", 0.009, 0.2559, 0.1931], ["O", "18f", 0.0361, 0.1614, 0.3885], ["O", "18f", 0.0348, 0.8702, 0.1717]], "relaxed_in": "r²SCAN", "starting_structure": "a guess, made by putting other elements into another crystal's structure, and relaxing or resizing it with learned potentials"}, "ground_state": {"method": "r²SCAN", "program": "dft", "energy_above_hull_meV_per_atom": 2, "magnetic_order": "none"}, "notes_on_the_results": {"notes": ["By Löwdin's projections, B's p orbital along the axis of Vzz holds 0.55 electrons, and the two across it 0.65 each on average. These counts move charge from anions to cations, so they compare only between sites with like neighbours, and to about 0.03 electron. In our tests an imbalance of under 0.2 electron followed the gradient poorly.", "Where the asymmetry is near 1, Vzz's sign and axis say little."]}, "run_times": {"this_property": ["r²SCAN single point with electric field gradients (32 atoms, 100 k-points): 12 s on 16 vCPUs (Intel Xeon).", "r²SCAN single point (32 atoms, 100 k-points): 17 s on 16 vCPUs (Intel Xeon).", "Together these used 7.7 vCPU-minutes."]}}